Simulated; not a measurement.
{"formula": "AgCu2PS4", "space_group": "Pmn2_1", "property": "orbital make-up of the electronic states", "method": {"name": "r²SCAN, with Löwdin's projections of the states", "program": "our DFT code", "known_error": "In our tests on 61 crystals, our DFT code and VASP agreed within 0.05 eV on a centre and 1 point on a share nine times in ten, but another choice of orbitals often changes a share by 10 to 60% of itself, and typically moves a centre by 0.1 eV, or by 0.3 for an early metal's d and 0.7 for a metal's p."}, "notes": ["Our DFT code projects the states on free atoms' orbitals, made orthogonal by Löwdin's method, and our own script averages over energy, so counts and shares are approximate.", "A shell's centre is the mean energy of the middle 80% of its filled states, over all its element's atoms, and its marks are the means around their 10% and 90% points. Its count includes its share of the bonds, so a formally empty shell has one too.", "Energies are from the valence-band top, and states are counted down to −12 eV, or −17 for P 3p and S 3p. A shell may have gaps between its marks, so its centre is a mean and needn't be a level. Weight in a distant band can pull a mark far out, and the centre too.", "The shares of the highest filled and the lowest empty state are means over any states that are degenerate with them. Those within 0.3 eV can differ, since a flatter band nearby can outweigh that state.", "The remaining notes are on the crystal's structure and ground state.", "r²SCAN puts Cu's and Ag's filled d levels too high, so such a compound's gap is typically 0.6 to 1.1 eV too narrow, and can close."], "caution": "Some of these results are doubtful; see the notes after them.", "values": {"filled_shells": {"Ag 4d": {"electrons_per_atom": 9.8, "centre_eV": -3.74, "lower_mark_eV": -5.0, "upper_mark_eV": -2.1}, "Cu 3d": {"electrons_per_atom": 9.8, "centre_eV": -1.98, "lower_mark_eV": -4.0, "upper_mark_eV": -0.8}, "P 3p": {"electrons_per_atom": 2.8, "centre_eV": null, "lower_mark_eV": null, "upper_mark_eV": -3.3}, "S 3p": {"electrons_per_atom": 4.7, "centre_eV": -4.3, "lower_mark_eV": -7.3, "upper_mark_eV": -0.9}}, "shares_within_0.3_eV_of_the_valence_band_top_percent": {"S 3p": 46, "Cu 3d": 45, "Ag 4d": 4, "P 3p": 1, "the rest": 4}, "shares_within_0.3_eV_of_the_conduction_band_bottom_percent": {"S 3p": 42, "Cu 3d": 5, "P 3p": 5, "Ag 4d": 1, "the rest": 47}, "shares_of_the_highest_filled_state_percent": {"S 3p": 53, "Cu 3d": 40, "Ag 4d": 5, "the rest": 2}, "shares_of_the_lowest_empty_state_percent": {"S 3p": 19, "Cu 3d": 1, "Ag 4d": 1, "the rest": 79}}, "structure": {"cell": {"a": 7.633, "b": 6.267, "c": 6.176}, "sites": [["Ag", "2a", 0, 0.1486, 0], ["Cu", "4b", 0.2486, 0.3187, 0.5009], ["P", "2a", 0, 0.8129, 0.5085], ["S", "2a", 0, 0.1343, 0.5937], ["S", "2a", 0, 0.779, 0.174], ["S", "4b", 0.2204, 0.6622, 0.6333]], "relaxed_in": "r²SCAN", "starting_structure": "a calculated one from the Materials Project"}, "ground_state": {"method": "r²SCAN", "program": "our DFT code", "energy_above_hull_meV_per_atom": 0, "magnetic_order": "none"}, "notes_on_the_results": {"notes": ["Part of P 3p lies far down, among the s bands, which pull its lower mark down to −14.5 eV, and can pull its centre too, which comes out at −8.57 eV, so neither is given as a value.", "The rest of the states lies in shells that aren't named, such as most elements' outer s, or in no orbital, as between the atoms. At the conduction-band bottom it is so large that the named shells are a poor description. Most metals' empty p shells aren't projected on, so their neighbours' counts and shares take in part of that weight."]}, "run_times": {"this_property": ["Our DFT code, r²SCAN single point with density of states (16 atoms, 4×4×4 k-mesh, 648-point k-mesh for the density of states): 43 s on 16 vCPUs (AMD EPYC)."]}}